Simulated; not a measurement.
{"formula": "Sr5Bi2O2", "space_group": "P4/mmm", "property": "refractive index and optical absorption", "method": {"name": "r²SCAN+rVV10 by independent particles, moved to HSE06's gap, without excitons, local fields, phonons or spin–orbit coupling", "program": "dft", "known_error": "In our test on PbTe, whose gap spin–orbit coupling nearly closes, this method falsely made it a solar cell of 28% efficiency."}, "notes": ["If p, d or f levels of Bi form a band edge, spin–orbit coupling mixes them, which can brighten a weak or forbidden transition, though not one that parity forbids, and can shrink the spread between polarisations.", "The onsets share the error of HSE06's gap. In our tests on 56 compounds of Tl, Pb or Bi, HSE06 without spin–orbit coupling missed the measured gap by 0.5 eV on average, and was usually too wide.", "The remaining notes are on the crystal's structure and ground state.", "The ground state's two gaps alone don't show whether spin–orbit coupling has inverted the bands.", "Without spin–orbit coupling, the gap in r²SCAN+rVV10 of a compound of Pb, Bi or Po can be far wider than the real one, as it is in PbTe and Bi₂Te₃.", "With spin–orbit coupling a gap in r²SCAN+rVV10 is usually too narrow, unless the bands are inverted, so it needn't be nearer the real one than the gap without."], "caution": "Some of these results are doubtful; see the notes after them.", "structure": {"cell": {"a": 5.063, "c": 10.015}, "sites": [["Sr", "1a", 0, 0, 0], ["Sr", "4i", 0, 0.5, 0.2794], ["Bi", "1c", 0.5, 0.5, 0], ["Bi", "1d", 0.5, 0.5, 0.5], ["O", "2g", 0, 0, 0.2404]], "relaxed_in": "r²SCAN+rVV10", "starting_structure": "a calculated one from the Alexandria database"}, "values": {"refractive_index_at_long_wavelengths": 2.73, "electronic_permittivity": 7.43, "refractive_index_at_589_nm": 3.18, "refractive_index_at_589_nm_by_polarisation": {"across c": 3.2, "along c": 3.13}, "birefringence_at_long_wavelengths": 0.207, "birefringence_at_589_nm": 0.072, "abbe_number": null, "onset_of_direct_absorption_at_1_per_μm_eV": 1.42, "onset_above_band_gap_eV": 0.23, "onset_of_direct_absorption_at_10_per_μm_eV": 1.99, "direct_absorption_at_589_nm_per_μm": 13, "efficiency_of_an_ideal_solar_cell_0.5_μm_thick_by_direct_absorption_percent": 27.0}, "ground_state": {"method": "r²SCAN+rVV10", "program": "dft", "energy_above_hull_meV_per_atom": 61, "magnetic_order": "none"}, "notes_on_the_results": {"notes": ["Spin–orbit coupling takes much of HSE06's gap, so this spectrum, which lacks it, may be far from the real one.", "Every transition is moved up by 0.23 eV, which makes the least direct gap 1.19 eV, as in HSE06. That is also its band gap.", "The transition across r²SCAN+rVV10's least direct gap, at Γ, is weak: its Kane energy 2|p|²/m is 0.35 eV, as a mean over polarisations (0.53 across c and 0.00 along c). That is summed over the 2 transitions within about 0.03 eV of the lowest. The first transition at that point whose mean Kane energy is 1 eV or more lies 0.22 eV higher.", "Some polarisation reaches 1 per μm at 1.40 eV, and at 1.63 eV all of them do, a spread of 0.23 eV. By axis, it is first reached at 1.63 eV across c and 1.40 eV along c.", "Up to 8 eV, the mean ε₂, smoothed, has a peak of 12 at 4.0 eV.", "Light of 589 nm lies above the direct gap, so the index there is the real part of a complex one, which we haven't tested and which can change fast with the wavelength. The mean index doesn't rise from 656 nm to 486, where it is 3.18 and 3.07, so it has no Abbe number.", "Sunlight (AM1.5G) offers 40.5 mA/cm² above the band gap of 1.19 eV, of which a film 500 nm thick on a mirror, with no reflection at its front, absorbs 33.0. With only the radiative loss of a perfect absorber with that gap, a film's efficiency would be 27.0%.", "Spin–orbit coupling, which is left out, narrows the least direct gap by 0.56 eV, and may move the onsets by as much. A solar cell's efficiency could be far from this one."]}, "run_times": {"this_property": ["HSE06 single point (9 atoms, 64 k-points): 14 s on 16 vCPUs (AMD EPYC).", "r²SCAN+rVV10 single point with independent-particle optics, 2 runs (9 atoms, 128 k-points): 15 s (1 k-point for the optics, 40 empty bands) and 1.9 min (71 empty bands) on 4 vCPUs (AMD EPYC).", "Together these used 12 vCPU-minutes."]}}